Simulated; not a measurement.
{"formula": "CaSc2Se4", "space_group": "Cmcm", "property": "refractive index and optical absorption", "method": {"name": "r²SCAN by independent particles, moved to HSE06's gap, without excitons, local fields, phonons or spin–orbit coupling", "program": "dft", "known_error": "In our tests on 54 crystals with direct gaps over 1.2 eV, it missed the refractive index measured below the gap by 3% on average, while Abbe numbers were about a quarter too high, and absorption near the edge was often only half the measured."}, "notes": ["The onsets share the error of HSE06's gap. In our tests on 150 semiconductors to which it gave 1 to 4 eV, HSE06 missed the measured gap by 0.3 eV on average, and was up to about 1 eV too narrow in ionic ones.", "Coordinates of k are in the reciprocal axes of the conventional cell."], "caution": "Some of these results are doubtful; see the notes after them.", "values": {"refractive_index_at_long_wavelengths": 2.73, "electronic_permittivity": 7.47, "refractive_index_at_589_nm": 3.15, "refractive_index_at_589_nm_by_polarisation": {"along a": 3.19, "along b": 3.2, "along c": 3.05}, "birefringence_at_long_wavelengths": 0.037, "birefringence_at_589_nm": 0.15, "abbe_number": null, "onset_of_direct_absorption_at_1_per_μm_eV": 2.03, "onset_above_band_gap_eV": 0.71, "onset_of_direct_absorption_at_10_per_μm_eV": 2.88, "direct_absorption_at_589_nm_per_μm": 2.5, "efficiency_of_an_ideal_solar_cell_0.5_μm_thick_by_direct_absorption_percent": 13.0}, "structure": {"cell": {"a": 3.895, "b": 12.786, "c": 13.386}, "sites": [["Ca", "4c", 0, 0.1127, 0.25], ["Sc", "8f", 0, 0.3657, 0.0688], ["Se", "4a", 0, 0, 0], ["Se", "4c", 0, 0.4468, 0.25], ["Se", "8f", 0, 0.2714, 0.6144]], "relaxed_in": "r²SCAN", "starting_structure": "a calculated one from the Alexandria database"}, "ground_state": {"method": "r²SCAN", "program": "dft", "energy_above_hull_meV_per_atom": 26, "magnetic_order": "none"}, "notes_on_the_results": {"notes": ["Every transition is moved up by 0.53 eV, which makes the least direct gap 1.86 eV, as in HSE06. The band gap in HSE06 is 1.32 eV, and without phonons nothing is absorbed between the two.", "The transition across r²SCAN's least direct gap, at a point near k = (0, 0.56, 0), is forbidden or nearly so: its Kane energy 2|p|²/m is under 0.01 eV. The first transition at that point whose mean Kane energy is 1 eV or more lies 1.07 eV higher.", "Some polarisation reaches 1 per μm at 2.01 eV, and at 2.51 eV all of them do, a spread of 0.50 eV. By axis, it is first reached at 2.01 eV along a, 2.03 eV along b and 2.51 eV along c.", "Up to 9 eV, the mean ε₂, smoothed by 0.1 eV, has a peak of 11 at 3.5 eV.", "Light of 589 nm lies above the direct gap, so the index there is the real part of a complex one, which we haven't tested and which can change fast with the wavelength. The mean index rises by 0.2338 from 656 to 486 nm, for an Abbe number of 9.2, which doesn't count, since the crystal absorbs at or near those wavelengths.", "Sunlight (AM1.5G) offers 35.5 mA/cm² above the band gap of 1.32 eV, of which a film 500 nm thick on a mirror, with no reflection at its front, absorbs 14.2 by direct transitions. With only the radiative loss of a perfect absorber with that gap, a film's efficiency would be 13.0%. With so indirect a gap a real film also absorbs with a phonon's help, as silicon does, and could be far more efficient.", "Spin–orbit coupling, which is left out, narrows the band gap by 0.08 eV, and may move the onsets by as much.", "The remaining notes are on the crystal's structure and ground state.", "Another structure of this formula, one built by analogy with a form of CaSc₂S₄, in space group Pnma, lies 12 meV per atom below the crystal.", "At its size, the gap in r²SCAN is typically 20 to 40% too narrow, by our tests, and can be under half the real one."]}, "run_times": {"this_property": ["HSE06 single point with band energies (14 atoms, 54 k-points, bands at 3 k-points): 28 s on 16 vCPUs (AMD EPYC).", "r²SCAN single point with independent-particle optics (14 atoms, 96 k-points, 188 bands, k·p interpolation between the k-points): 2.6 min on 4 vCPUs (AMD EPYC).", "r²SCAN single point with independent-particle optics (14 atoms, 96 k-points, 1 k-point for the optics, 51 empty bands): 39 s on 4 vCPUs (AMD EPYC).", "Together these used 21 vCPU-minutes."]}}